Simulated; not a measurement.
{"formula": "Ba2MgPuO6", "space_group": "Fm-3m", "property": "electric field gradients and quadrupole couplings", "method": {"name": "r²SCAN+U (U = 1 eV on Pu)", "program": "dft", "known_error": "In our tests on 74 crystals, none a known magnet or with a U, 83 quadrupole couplings lay typically 10% from the measured ones, but small ones can be far off, and in four salts with nearly degenerate d orbitals Fe's Mössbauer splittings were mostly 1.6 to 3 times too large."}, "notes": ["The gradients are for atoms at rest. Vzz is the tensor's principal value of largest size. A coupling is the size of eQVzz/h, for the isotope's tabulated quadrupole moment Q (Stone, IAEA, INDC(NDS)-0833, 2021).", "Spin–orbit coupling is left out, which can move the gradients at and beside Pu. In our tests it moved some heavy elements' by next to nothing, and Bi's in Bi₂Se₃ by over half.", "The gradients are those of the magnetic state, whose order, uneven filling of the orbitals or slight distortion can give a site a gradient or an asymmetry that the structure's symmetry forbids. Where it makes a site's atoms differ, the largest is given. An NQR line leaves out the hyperfine field of that order, which would split it.", "The remaining notes are on the crystal's structure and ground state.", "With spin–orbit coupling a gap in r²SCAN+U is usually too narrow, so it needn't be nearer the real one than the gap without.", "r²SCAN+U can choose the wrong magnetic order, or give one to a crystal that really has none."], "caution": "The crystal's structure or ground state is in some doubt; see the notes after the results.", "values": {"sites": {"Ba": {"Vzz_1e21_V_per_m2": 0.92, "asymmetry": 0.0, "isotope": "137Ba", "quadrupole_coupling_size_MHz": 5.24, "highest_NQR_line_MHz": 2.62}, "Mg": {"Vzz_1e21_V_per_m2": 0.014, "asymmetry": 0.11, "isotope": "25Mg", "quadrupole_coupling_size_MHz": 0.069, "highest_NQR_line_MHz": 0.021}, "Pu": {"Vzz_1e21_V_per_m2": null}, "O": {"Vzz_1e21_V_per_m2": 3.37, "asymmetry": 0.52, "Vzz_axis": "along its bonds to Mg and Pu", "isotope": "17O", "quadrupole_coupling_size_MHz": 2.09, "highest_NQR_line_MHz": 0.597}}}, "structure": {"cell": {"a": 8.347}, "sites": [["Ba", "8c", 0.25, 0.25, 0.25], ["Mg", "4a", 0, 0, 0], ["Pu", "4b", 0.5, 0.5, 0.5], ["O", "24e", 0.2527, 0, 0]], "relaxed_in": "r²SCAN+U (U = 1 eV on Pu)", "starting_structure": "a calculated one from the Alexandria database"}, "ground_state": {"method": "r²SCAN+U", "program": "dft", "energy_above_hull_meV_per_atom": 0, "magnetic_order": "antiferromagnetic"}, "notes_on_the_results": {"notes": ["In 10²¹ V/m², Vzz comes out as +8.67 (asymmetry 0.02) at Pu. That isn't given as a value, since the f shell may be partly filled, and this calculation can't be relied on for which of its orbitals are filled.", "By Löwdin's projections, O's p orbital along the axis of Vzz holds 1.58 electrons, and the two across it 1.66 each on average. These counts move charge from anions to cations, so they compare only between sites with like neighbours, and to about 0.03 electron. In our tests an imbalance of under 0.2 electron followed the gradient poorly.", "The remaining notes are on the crystal's structure and ground state.", "The ground state's moments on plutonium are the spins alone, without the orbital moments that spin–orbit coupling brings. The real moments on plutonium, and their order, may be quite different, or they may vanish.", "An order of the f orbitals strains the crystal by up to 0.4%, which is averaged out in the structure that is given.", "The electrons with a U may settle in several states, and this is the lowest that a search found in this cell."]}, "run_times": {"this_property": ["r²SCAN+U single point with electric field gradients (20 atoms, 160 k-points, spin-polarised): 35 s on 16 vCPUs (AMD EPYC).", "r²SCAN+U single point (20 atoms, 160 k-points, spin-polarised): 38 s on 16 vCPUs (AMD EPYC).", "Together these used 19 vCPU-minutes."]}}